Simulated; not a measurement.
{"formula": "Mg4Ag2Zn3", "space_group": "P-3m1", "property": "Bader charges", "method": {"name": "r²SCAN, with Bader's analysis of the density", "program": "our DFT code", "known_error": "In our tests on over 100 crystals, our DFT code's and VASP's mean charges of an element differed by 0.01 e in the median, and by about 0.3 e at most, in perchlorates, where our DFT code's match a calculation with all the electrons."}, "notes": ["Sites are numbered by element in the order of the structure's list, and are given only where an element's atoms differ by 0.05 e or more.", "A Bader charge is not an oxidation state: in a salt it's usually smaller, and in an alloy it also counts how the atoms share the space.", "Our own script averages the atoms' charges, and gives any maximum of the density on a bond between two like atoms of a non-metal or metalloid to those atoms.", "Electrons between the atoms, as in an electride, count as an atom's unless the density has a maximum there."], "structure": {"cell": {"a": 4.575, "c": 8.616}, "sites": [["Mg", "2c", 0, 0, 0.3276], ["Mg", "2d", "1/3", "2/3", 0.1126], ["Ag", "2d", "1/3", "2/3", 0.7849], ["Zn", "1a", 0, 0, 0], ["Zn", "2d", "1/3", "2/3", 0.4726]], "relaxed_in": "r²SCAN", "starting_structure": "a calculated one from the Alexandria database"}, "values": {"mean_charges_e": {"Mg": 1.55, "Ag": -1.67, "Zn": -0.95}, "charges_of_unlike_sites_e": {"Zn1": -1.32, "Zn2": -0.76}, "mean_basin_volumes_Å3": {"Mg": 6.3, "Ag": 29.9, "Zn": 23.7}}, "ground_state": {"method": "r²SCAN", "program": "our DFT code", "energy_above_hull_meV_per_atom": 74, "magnetic_order": "none"}, "notes_on_the_results": {"notes": ["The remaining notes are on the crystal's structure and ground state.", "The crystal's relaxation began in space group C2/m with 9 atoms in the primitive cell, and ended within 0.03 Å of the higher symmetry of space group P-3m1."]}, "run_times": {"this_property": ["Our DFT code, r²SCAN single point with Bader charges (9 atoms, 605 k-points): 15 s on 16 vCPUs (AMD EPYC)."]}}